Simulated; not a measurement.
{"fragment": "N", "formula": "N", "covered_by": "NH*, 10 in the cell, or 9.4 a nm²", "face": "Rh(211)", "about": "Part of a network of reactions for the thermal atomic layer deposition of Rh on itself. The slab was cut from the crystal at rev-vdW-DF2's lattice (a = 3.811 Å), and is 8.4 Å thick, with its lowest 50% of atoms held. It has (111) terraces three atoms wide, between (100) steps. In rev-vdW-DF2's tests of this slab with Cl, CO and an adatom, a finer k-mesh than the energies' moved an energy of adsorption by up to 0.02 eV (1.3%), a wider cell (where the site was the same) by 0.006 eV (0.4%), and more held layers by 0.03 eV (1.7%), where the percentages are of those energies' mean size. The clean slab has no moment in rev-vdW-DF2, but r²SCAN+rVV10 has a magnetic state that is 2 meV an atom lower, which isn't used.", "method": "Plane-wave PAW DFT in our DFT code. rev-vdW-DF2 made the structures and vibrations, from starts that learned potentials proposed, and r²SCAN+rVV10, optB88-vdW and RPBE are single points on those structures. optB88-vdW is close kin to rev-vdW-DF2, so their agreement shows little. RPBE has no dispersion, so it binds large fragments too weakly, to the slab and to each other. A star marks what is adsorbed. Energies are electronic, with no zero-point energy unless they say so. PET-MAD ran with D3 dispersion. The slab is Rh72, with its lowest 36 atoms held, in a cell of 1.07 nm² by 25 Å, with a dipole correction. Its k-mesh is 2×2 shifted for structures and 3×3 for energies, which are extrapolated from a Gaussian smearing of 0.2 eV. Each energy had a search for lower electronic states. rev-vdW-DF2's also tested for a magnet, and the other methods have spin only where it found one. In a bond or a structure the slab's atoms are marked (s) and the layer's (l), and z is from the slab's highest atom under the layer alone. Atoms count as bonded within 1.22 times the sum of their covalent radii plus 0.1 Å, and hollows of different stacking aren't told apart. Wavenumbers are with the slab held still, so by the reduced mass the stretch of a bond to one of its atoms is too low, by up to about half where that atom is much the lighter. The layer is held still too, so the stretch of a heavy atom's bond to one of its light atoms can be several times too low. The layer's copies are spectators, and whatever the equation names is added to them. Every structure has that same count, which stay whole on the slab but are arranged anew, and its energy is taken against the layer alone, as its own search arranged it, which needn't be the lowest way. What is added can squeeze the spectators into the rest of a small cell, which can cost more than on a wide face at this coverage. Only a metal atom that is added, bare or in a complex, may bond to spectators, and not if one of its ligands is their like. Any other bond to one counts as another species, and so as another step. Whether such a layer would form, or last at a process's temperature, isn't tested here.", "the_layer_alone_in_rev-vdW-DF2": {"copies_by_their_bonds": {"N to 3 Rh": 6, "N to 4 Rh": 2, "N to 2 Rh": 2}}, "known_errors": ["Against 9 binding energies of H, O and small molecules on Ru, Rh and Ir, derived from measurements, the mean absolute error was 0.33 eV (29% of the mean size) in rev-vdW-DF2, 0.49 (43%) in r²SCAN+rVV10, 0.33 (29%) in optB88-vdW and 0.29 (25%) in RPBE. In rev-vdW-DF2, all of them were too strong. RPBE's error is mostly that of NH₃ and two alkanes, which it binds too weakly or not at all. In rev-vdW-DF2, 7 differences between them of over 0.2 eV (0.61 on average) were 25% off, and 100% had the right sign. So rev-vdW-DF2 missed our pass mark (0.2 eV and 25%, with differences under 50% off and 85% right in sign). Trends between faces are barely tested. No measured case had a halogen, a precursor or a large ligand, or was on Mo or a compound.", "That check is of clean faces. Among spectators only two values were checked, water's binding among O on Ru and CO's barrier to burning among O on Rh (with 0.44 of a layer, against the measured 0.5), and the mean absolute error was 0.18 eV (20% of the mean size) in rev-vdW-DF2, 0.33 (37%) in r²SCAN+rVV10, 0.18 (21%) in optB88-vdW and 0.27 (30%) in RPBE. These are too few for a pass.", "A lower arrangement may exist. A fragment that is no step's reactant has seldom had such a start.", "Of 161 random states and tops on covered faces, a search twice as long from another seed found one lower by over 0.1 eV for 29 (18%), by 1.12 eV at most, and only a higher one for 25. It found one for 1 of the 2 that had none.", "In 14 random cases with no spin in the narrower cells, VASP's r²SCAN+rVV10 gave the saddles' heights over their two ends within 0.008 eV of this program's on average (1.0% of their mean size), and 0.04 eV at worst."], "search": "The learned potential PET-MAD relaxed 68 starts, and then 48 changes to the lowest. Some were set aside, as it bonded to a spectator (5 starts); two spectators came within bonding distance (5 starts); a spectator broke up (5 starts); a spectator rose out of contact with the slab (1 start). Another learned potential relaxed the lowest again. DFT relaxed 5 of the proposed structures.", "reaction": "NH3(g) → N* + 1.5 H2(g)", "its_energy_eV": {"covered": {"rev-vdW-DF2": 1.7, "r²SCAN+rVV10": 1.7, "optB88-vdW": 1.68, "RPBE": 2.18, "range": "0.50 eV, 28% of their mean size (0.02 eV without RPBE)", "signs": "agree"}, "clean": {"rev-vdW-DF2": 0.19, "r²SCAN+rVV10": 0.2, "optB88-vdW": 0.2, "RPBE": 0.58}}, "rise_from_the_clean_face_eV": {"rev-vdW-DF2": 1.5, "r²SCAN+rVV10": 1.49, "optB88-vdW": 1.49, "RPBE": 1.6, "range": "0.11 eV, 7% of their mean size (0.01 eV without RPBE)", "signs": "agree"}, "in_rev-vdW-DF2": {"bonded": "N to 3 Rh", "bonded_on_the_clean_face": "N to 3 Rh", "bonds_to_the_slab_Å": {"N1–Rh(s)": [1.85, 1.87, 2.01]}, "bader_charge_e": -0.71, "work_function_eV": {"the_layer_alone": 3.76, "with_it": 4.02}, "wavenumbers_cm-1": "407 546 585", "to_the_nearest_spectators_Å": ["N1–N(l) 2.86", "N1–N(l) 3.13", "N1–N(l) 3.23"], "structure_Å": "N1 0.00 0.00 0.71; Rh(s) -0.70 -1.15 -0.78; Rh(s) -0.40 1.61 -0.16; Rh(s) 1.72 -0.15 0.03; N(l) -2.51 -1.10 -0.09; N(l) -0.44 -3.00 -0.07; N(l) 3.14 -0.53 1.26"}, "run_times": ["a search for a fragment's layers with the learned potential PET-MAD (120 atoms): 2,578 s on 16 vCPUs (AMD EPYC).", "anneals by molecular dynamics, and relaxations with a learned potential, and not DFT (92 atoms): 80 s on one shared H100.", "relaxations with a learned potential, and not DFT, 2 runs (92 to 93 atoms): 1 to 2 s each on one shared H100.", "rev-vdW-DF2 relaxation of a slab in our DFT code, 10 runs (92 to 93 atoms): 72 to 215 s each on 16 vCPUs (AMD EPYC, Intel Xeon).", "rev-vdW-DF2 single point on a slab in our DFT code, with a search for lower electronic states, 3 runs (92 to 93 atoms): 44 to 850 s each on 16 vCPUs (AMD EPYC, Intel Xeon).", "a search for a fragment's poses with the learned potential PET-MAD (73 atoms): 35 s on 16 vCPUs (AMD EPYC).", "a search for a fragment's poses among spectators with the learned potential PET-MAD (93 atoms): 268 s on 16 vCPUs (AMD EPYC).", "r²SCAN+rVV10 single point on a slab in our DFT code, with a search for lower electronic states, 2 runs (92 to 93 atoms): 190 to 275 s each on 16 vCPUs (AMD EPYC).", "optB88-vdW single point on a slab in our DFT code, with a search for lower electronic states, 2 runs (92 to 93 atoms): 112 to 213 s each on 16 vCPUs (AMD EPYC, Intel Xeon).", "RPBE single point on a slab in our DFT code, with a search for lower electronic states, 2 runs (92 to 93 atoms): 82 to 120 s each on 16 vCPUs (AMD EPYC, Intel Xeon).", "rev-vdW-DF2 force constants of an adsorbate by finite differences in our DFT code (93 atoms): 524 s on 16 vCPUs (Intel Xeon)."]}